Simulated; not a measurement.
{"formula": "Tl3Y2SbSe6", "space_group": "C2/m", "property": "Mössbauer parameters", "of": {"nucleus": "121Sb"}, "method": {"name": "r²SCAN+rVV10", "program": "dft", "known_error": "In our tests its isomer shifts missed 16 measured ones by 0.5 mm/s on average, and its quadrupole couplings missed 83 measured ones of various elements, three of them Sb's, by 10% in the median."}, "notes": ["The parameters are for atoms at rest. Velocities are for the γ ray of 37.13 keV. The coupling is eQVzz, for the ground level's tabulated quadrupole moment Q of −543 mb (Stone, IAEA, INDC(NDS)-0833, 2021).", "The isomer shift is against InSb, from the density at the nucleus by a straight line that is fitted to the measured shifts of 16 sites. In our tests that line put InSb itself at +0.47 mm/s, and not at zero. How well it ranks similar crystals hasn't been tested.", "Spin–orbit coupling is left out, which can move the gradients at and beside Tl and Sb. In our tests it moved some heavy elements' by next to nothing, and Bi's in Bi₂Se₃ by over half.", "The remaining notes are on the crystal's structure and ground state.", "Without spin–orbit coupling, a narrow gap in r²SCAN+rVV10 of a compound of Sb, Te, Hg or Tl can be too wide as well as too narrow.", "With spin–orbit coupling a gap in r²SCAN+rVV10 is usually too narrow, so it needn't be nearer the real one than the gap without."], "values": {"sites": {"Sb": {"isomer_shift_mm_per_s": -7.79, "quadrupole_coupling_mm_per_s": 1.51, "Vzz_1e21_V_per_m2": -3.45, "asymmetry": 0.06, "Vzz_axis": "at 56° to its shortest bond (to Se)"}}}, "structure": {"cell": {"a": 7.192, "b": 12.465, "c": 7.997, "beta": 107.43}, "sites": [["Tl", "2a", 0, 0, 0], ["Tl", "4g", 0, 0.3321, 0], ["Y", "4h", 0, 0.1666, 0.5], ["Sb", "2d", 0, 0.5, 0.5], ["Se", "4i", 0.2354, 0, 0.7081], ["Se", "8j", 0.2358, 0.333, 0.7067]], "relaxed_in": "r²SCAN+rVV10", "starting_structure": "a calculated one from the Alexandria database"}, "ground_state": {"method": "r²SCAN+rVV10", "program": "dft", "energy_above_hull_meV_per_atom": 3, "magnetic_order": "none"}, "notes_on_the_results": {"notes": ["By Löwdin's projections, Sb's valence shell holds 1.93 s and 2.35 p electrons, of which the p orbital along the axis of Vzz holds 0.80 electrons, and the two across it 0.77 each on average. These counts move charge from anions to cations, so they compare only between sites with like neighbours, and to about 0.03 electron. In our tests an imbalance of under 0.2 electron followed the gradient poorly. In a few test crystals an s electron was worth about −19 mm/s of shift, and a p electron +1."]}, "run_times": {"this_property": ["r²SCAN+rVV10 single point with electric field gradients (12 atoms, 108 k-points): 19 s on 16 vCPUs (AMD EPYC).", "r²SCAN+rVV10 single point (12 atoms, 108 k-points): 10 s on 16 vCPUs (AMD EPYC).", "Together these used 7.7 vCPU-minutes."]}}